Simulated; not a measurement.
{"formula": "Li3CmTe3", "space_group": "R-3", "property": "electric field gradients and quadrupole couplings", "method": {"name": "r²SCAN+rVV10", "program": "dft", "known_error": "In our tests on 74 crystals, none a known magnet or with a U, 83 quadrupole couplings lay typically 10% from the measured ones, but small ones can be far off, and in four salts with nearly degenerate d orbitals Fe's Mössbauer splittings were mostly 1.6 to 3 times too large."}, "notes": ["The gradients are for atoms at rest. Vzz is the tensor's principal value of largest size. A coupling is the size of eQVzz/h, for the isotope's tabulated quadrupole moment Q (Stone, IAEA, INDC(NDS)-0833, 2021).", "Spin–orbit coupling is left out, which can move the gradients at and beside Cm and Te. In our tests it moved some heavy elements' by next to nothing, and Bi's in Bi₂Se₃ by over half.", "The gradients are those of the magnetic state, whose order, uneven filling of the orbitals or slight distortion can give a site a gradient or an asymmetry that the structure's symmetry forbids. Where it makes a site's atoms differ, the largest is given. An NQR line leaves out the hyperfine field of that order, which would split it.", "The remaining notes are on the crystal's structure and ground state.", "Nearly all the compounds of Cm from which the hull is built are copies of like elements' compounds, so a missing competing phase is likelier than usual.", "The gap in r²SCAN+rVV10 is typically 20 to 30% too narrow, by our tests.", "With spin–orbit coupling a gap in r²SCAN+rVV10 is usually too narrow, so it needn't be nearer the real one than the gap without.", "r²SCAN+rVV10 can choose the wrong magnetic order, or give one to a crystal that really has none."], "caution": "Some of these results are doubtful; see the notes after them.", "values": {"sites": {"Li": {"Vzz_1e21_V_per_m2": -0.019, "asymmetry": 0.44, "Vzz_axis": "at 55° to its shortest bond (to Te)", "isotope": "7Li", "quadrupole_coupling_size_MHz": 0.018, "highest_NQR_line_MHz": 0.009}, "Cm": {"Vzz_1e21_V_per_m2": null}, "Te": {"Vzz_1e21_V_per_m2": -4.02, "asymmetry": 0.81}}}, "structure": {"cell": {"a": 7.888, "c": 21.867}, "sites": [["Li", "18f", 0.0058, 0.317, 0.1223], ["Cm", "6c", 0, 0, 0.3341], ["Te", "18f", 0.0032, 0.3527, 0.9177]], "relaxed_in": "r²SCAN+rVV10", "starting_structure": "a guess, made by putting other elements into another crystal's structure, with its cell estimated from like compounds, by learned potentials and a fit to DFT's volumes"}, "ground_state": {"method": "r²SCAN+rVV10", "program": "dft", "energy_above_hull_meV_per_atom": 25, "magnetic_order": "antiferromagnetic"}, "notes_on_the_results": {"notes": ["In 10²¹ V/m², Vzz comes out as −1.12 (asymmetry 0.00) at Cm. That isn't given as a value, since the f shell may be partly filled, and this calculation can't be relied on for which of its orbitals are filled.", "Where the asymmetry is near 1, Vzz's sign and axis say little."]}, "run_times": {"this_property": ["r²SCAN+rVV10 single point with electric field gradients (14 atoms, 100 k-points, spin-polarised): 51 s on 16 vCPUs (Intel Xeon)."]}}